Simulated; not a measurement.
{"title": "C₂H₅* + H* → C₂H₆(g), at two bonded surface atoms (Al–C₂H₅ and As–H) on AlAs(110)", "sort": "recombinative desorption", "process": "epitaxy on AlAs from the vapour, or its doping, pretreatment or contamination", "equation": "C₂H₅* + H* → C₂H₆(g)", "surface": "AlAs(110): unreconstructed, and the face of cleavage rather than the usual one of growth. It is clean but for the reacting site. The site is two bonded surface atoms (Al and As), of which the first bears C₂H₅ and the second H. In the equation, * marks a group on the surface.", "series": [{"series": "recombinative desorption, as the reaction changes (crystal: AlAs; face: (110); cover of the other sites: none; site: two bonded surface atoms)", "what_changes": "the reaction", "here": "C₂H₅* + H* → C₂H₆(g), at two bonded surface atoms (Al–C₂H₅ and As–H)"}, {"series": "recombinative desorption, as the crystal changes (reaction: C₂H₅* + H* → C₂H₆(g); face: (110); cover of the other sites: none; site: two bonded surface atoms)", "what_changes": "the crystal", "here": "AlAs, at two bonded surface atoms (Al–C₂H₅ and As–H)"}, {"series": "recombinative desorption, as the site changes (reaction: C₂H₅* + H* → C₂H₆(g); crystal: AlAs; face: (110); cover of the other sites: none)", "what_changes": "the site", "here": "at two bonded surface atoms (Al–C₂H₅ and As–H)"}], "method": {"slab": "The slab has 5 atomic layers, and was built at the bulk's r²SCAN+rVV10 lattice constants. Its lowest layer is held, as is the underside's ending of H. The top's reconstruction and cover were chosen, and weren't tested against others. For this record DFT relaxed all but the 24 held atoms of the slab's 80 (Al₃₀As₃₀C₂H₁₈), in a periodic cell of 12.02 by 11.33 Å at 90° (1.36 nm²) that is 27.5 Å high.", "dft": "Plane-wave PAW DFT in our DFT code, with a cutoff of 510 eV (around which the plane waves fade out), a 2×2 mesh of k-points shifted from Γ by 0.5 and 0.5 of a step, Gaussian smearing of 0.02 eV and a dipole correction. Each gas is one molecule in a box, at the same cutoff. Structures were converged on r²SCAN+rVV10's own forces, to 0.03 eV/Å unless a doubt says otherwise, by our optimiser, in which a learned potential only chooses the next point. Each energy is then a single point with a search for lower electronic states, magnetic ones included. The values in HSE06-D3(BJ), rev-vdW-DF2, RPBE and ωB97M-V are such single points on r²SCAN+rVV10's structures, and not those methods' own minima or saddles. RPBE has no dispersion term, so can put a state that dispersion binds, as it does a large adsorbed molecule, far too high.", "search": "Paths were searched with the potential PET-MAD (PET-MAD-S 1.6, learned from r²SCAN without spin), with D3(BJ) added. From 1 choice of reacting atoms it relaxed 108 poses with the bonds half made, tried to climb from 14 of them to saddles, and drove the bonds from 10 other starts, and found 8 paths, repeats included. 2 of the lowest paths were then tried in DFT. The record gives one that runs downhill from the gas if there is one, and otherwise the lowest, preferring those without side reactions. Each saddle has a negative curvature in DFT, and was followed down on both sides. A lower path, or another reaction altogether, may exist.", "zero_point_terms": "They are harmonic, from the vibrations of 14 atoms at and around the reacting bonds, with all the others held. Each is for r²SCAN+rVV10's own states, and needn't suit a method whose value is between others.", "warnings": "The optimiser's points go through the program's interface for dynamics, which can warn of a trajectory's energy whenever the search jumps to an unrelated structure. A real change of electronic state at a given structure shows against its single point, and is then listed as a doubt."}, "known_errors": ["This sort of step missed our check against measurements. Against 6 measured barriers to the desorption of H₂ from Si, Ge and diamond, and of HCl and HBr from Ge, with zero-point terms added and the lowest of our mechanisms for each, r²SCAN+rVV10 was off by 0.33 eV on average (15% of their mean size), and too high in 4. On the same structures the error was 0.34 eV (15%) in HSE06-D3(BJ), 0.43 eV (19%) in rev-vdW-DF2, 0.49 eV (21%) in RPBE. Of 8 differences over 0.3 eV between those cases, r²SCAN+rVV10 had the right sign in 8, and was off by 0.63 eV (39%) on average. Most of the references rest on desorption peaks with an assumed prefactor, and are uncertain by about 15%. The largest misses, on diamond, are each for one mechanism. ", "In 94 random steps of this kind, a second search with two to four times the tries found a path more than 0.1 eV lower, or one with no barrier, in 6, where barriers averaged 1.0 eV. Six slower ones hadn't ended, and neither search can find a mechanism that wasn't among its routes.", "On our structures, mostly of non-metals, VASP's single points repeated 133 of r²SCAN+rVV10's barriers to 0.008 eV on average (1% of their mean size), and 159 reaction energies to 0.012 eV (1%). A finer k-mesh moved such values by under 0.01 eV on average (under 1%), and by 0.17 eV at most.", "Energies are electronic ones, extrapolated to no smearing, with no zero-point, thermal or entropy terms and no spin–orbit coupling. They hold for this slab and coverage, and the slab's size wasn't varied for this case."], "doubts": ["Some of these results are doubtful; see the notes after them."], "reacting_bonds": {"site_and_mechanism": "the two groups join and leave", "bonds_to_form": ["C74–H73"], "bonds_to_break": ["Al8–C74", "As4–H73"]}, "outcome": "One saddle was found on the path.", "values": [{"quantity": "barrier", "definition": "The energy of the saddle less that of the surface before the step. The path itself starts 0.52 eV above the latter, and no barrier between those two was calculated.", "eV": {"r²SCAN+rVV10": 1.25, "HSE06-D3(BJ)": 1.34, "rev-vdW-DF2": 1.2, "RPBE": 1.24, "ωB97M-V": 1.54}, "agreement": "The slab's 4 methods with dispersion span 0.34 eV, or 27% of r²SCAN+rVV10's value.", "zero_point_term_to_add_eV": {"r²SCAN+rVV10": -0.06}}, {"quantity": "reverse barrier", "definition": "The energy of the saddle less that of the path's end.", "eV": {"r²SCAN+rVV10": 1.55, "HSE06-D3(BJ)": 1.64, "rev-vdW-DF2": 1.52, "RPBE": 1.64, "ωB97M-V": 1.83}, "agreement": "The slab's 4 methods with dispersion span 0.31 eV, or 20% of r²SCAN+rVV10's value.", "zero_point_term_to_add_eV": {"r²SCAN+rVV10": -0.15}}, {"quantity": "reaction energy", "definition": "The energy of the products apart less that of the surface before the step. It's negative where the step releases energy. The surface after is the lowest of 2 relaxed forms.", "eV": {"r²SCAN+rVV10": 0.02, "HSE06-D3(BJ)": 0.09, "rev-vdW-DF2": -0.06, "RPBE": -0.56, "ωB97M-V": 0.08}, "agreement": "The slab's 4 methods with dispersion disagree on the sign, and span 0.15 eV.", "zero_point_term_to_add_eV": {"r²SCAN+rVV10": 0.07}}, {"quantity": "reaction energy before anything leaves", "definition": "The energy of the path's end less that of the surface before the step.", "eV": {"r²SCAN+rVV10": -0.29, "HSE06-D3(BJ)": -0.3, "rev-vdW-DF2": -0.32, "RPBE": -0.39, "ωB97M-V": -0.29}, "agreement": "The slab's 4 methods with dispersion agree on the sign, and span 0.03 eV, or 10% of r²SCAN+rVV10's value. RPBE, without dispersion, has the same sign as r²SCAN+rVV10.", "zero_point_term_to_add_eV": {"r²SCAN+rVV10": 0.09}}, {"quantity": "desorption energy of what leaves", "definition": "The energy of the products apart less that of the path's end. It includes the surface's relaxation afterwards, and no barrier to it was searched for.", "eV": {"r²SCAN+rVV10": 0.31, "HSE06-D3(BJ)": 0.39, "rev-vdW-DF2": 0.26, "RPBE": -0.17, "ωB97M-V": 0.37}, "agreement": "The slab's 4 methods with dispersion agree on the sign, and span 0.13 eV, or 42% of r²SCAN+rVV10's value. RPBE, without dispersion, has the opposite sign to r²SCAN+rVV10.", "zero_point_term_to_add_eV": {"r²SCAN+rVV10": -0.02}}], "rate_constants": {"about": "log₁₀ of rates in s⁻¹ over one saddle at one site, by harmonic transition-state theory. Each takes its method's energies, and r²SCAN+rVV10's quantum vibrations of the atoms that the zero-point terms cover, with those under 50 cm⁻¹ raised to that. The spread is that of the methods with dispersion. It isn't the whole error, since tunnelling, other paths, anharmonic motion and the other atoms' entropy are left out. None is given where a barrier is too low for the theory, or from a molecule that the method binds by under 3kT. They haven't been checked against measurements, and aren't rates of growth or etching.", "tables": [{"of": "From the surface before the step over the saddle.", "rates": [{"celsius": 400, "log10_per_second": {"r²SCAN+rVV10": 3.8, "HSE06-D3(BJ)": 3.2, "rev-vdW-DF2": 4.2, "RPBE": 3.9, "ωB97M-V": 1.6}, "spread_in_decades": 2.6}, {"celsius": 550, "log10_per_second": {"r²SCAN+rVV10": 5.5, "HSE06-D3(BJ)": 4.9, "rev-vdW-DF2": 5.8, "RPBE": 5.5, "ωB97M-V": 3.7}, "spread_in_decades": 2.1}, {"celsius": 700, "log10_per_second": {"r²SCAN+rVV10": 6.6, "HSE06-D3(BJ)": 6.2, "rev-vdW-DF2": 6.9, "RPBE": 6.7, "ωB97M-V": 5.1}, "spread_in_decades": 1.8}]}, {"of": "Backwards from the path's end over the saddle. The molecule can desorb instead, so this doesn't rank gases by how readily they react.", "rates": [{"celsius": 400, "log10_per_second": {"r²SCAN+rVV10": 1.5, "HSE06-D3(BJ)": 0.8, "rev-vdW-DF2": 1.7, "RPBE": null, "ωB97M-V": -0.7}, "spread_in_decades": 2.4}, {"celsius": 550, "log10_per_second": {"r²SCAN+rVV10": 3.4, "HSE06-D3(BJ)": 2.8, "rev-vdW-DF2": 3.6, "RPBE": null, "ωB97M-V": 1.6}, "spread_in_decades": 2.0}, {"celsius": 700, "log10_per_second": {"r²SCAN+rVV10": 4.7, "HSE06-D3(BJ)": 4.3, "rev-vdW-DF2": null, "RPBE": null, "ωB97M-V": 3.3}}]}]}, "states": {"about": "All of these are r²SCAN+rVV10's, unless a key names another method. An atom's number is its place in the cell, and a bonded neighbour is any atom within about 1.3 times the sum of the covalent radii, which at a saddle can be a mere contact. Energies count from the surface before the step, with any arriving gas far away. An imaginary wavenumber is from DFT's curvature along a direction that the optimiser's model gave, so its size is a lower limit. A slab's gap and edges are those of the whole thin slab at its k-points, surface states and underside included, so they aren't the material's own. Those points omit Γ, so they can overstate even the slab's gap, and serve only to compare states. Where a molecule has no bound empty level, its LUMO is a state of its box. The dipole is the whole cell's, and is positive where its positive end is on top.", "in_order": [{"state": "the surface before the step", "is": "a minimum", "energy_eV": 0.0, "lengths_Å": {"C74–H73": 4.04, "Al8–C74": 1.96, "As4–H73": 1.51}, "bonded_neighbours_Å": {"As4": "H73 1.51, Al7 2.43, Al16 2.47, Al8 2.56", "Al8": "C74 1.96, As5 2.46, As20 2.49, As4 2.56", "H73": "As4 1.51", "C74": "H80 1.10, H79 1.10, C75 1.53, Al8 1.96"}, "bader_charges_e": {"As4": -1.21, "Al8": 2.17, "H73": -0.21, "C74": -0.69}, "gap_eV": {"r²SCAN+rVV10": 1.89, "HSE06-D3(BJ)": 2.26}, "band_edges_from_the_vacuum_eV": {"r²SCAN+rVV10": {"highest_filled": -5.68, "lowest_empty": -3.78}, "HSE06-D3(BJ)": {"highest_filled": -5.9, "lowest_empty": -3.64}}, "dipole_e_Å": 0.11}, {"state": "the path's start", "is": "a minimum", "energy_eV": 0.52, "lengths_Å": {"C74–H73": 3.27, "Al8–C74": 1.96, "As4–H73": 1.56}, "other_bonds_since_the_reactants": "Al8–H73 formed"}, {"state": "the saddle", "is": "a saddle", "energy_eV": 1.25, "lengths_Å": {"C74–H73": 1.64, "Al8–C74": 2.08, "As4–H73": 1.77}, "angles_deg": {"Al8–C74–H73": 54, "As4–H73–C74": 167}, "imaginary_wavenumber_per_cm": 900, "bonded_neighbours_Å": {"As4": "H73 1.77, Al7 2.42, Al16 2.46, Al8 2.76", "Al8": "H73 1.72, C74 2.08, As5 2.41, As20 2.42, As4 2.76", "H73": "Al8 1.72, As4 1.77", "C74": "H80 1.09, H79 1.10, C75 1.52, Al8 2.08"}, "bader_charges_e": {"As4": -1.44, "Al8": 2.14, "H73": -0.15, "C74": -0.57}, "gap_eV": {"r²SCAN+rVV10": 1.91, "HSE06-D3(BJ)": 2.26}, "dipole_e_Å": 0.19}, {"state": "the path's end", "is": "a minimum", "energy_eV": -0.29, "lengths_Å": {"C74–H73": 1.1, "Al8–C74": 2.89, "As4–H73": 3.11}, "bonded_neighbours_Å": {"As4": "Al7 2.41, Al8 2.42, Al16 2.45", "Al8": "As5 2.42, As4 2.42, As20 2.43", "H73": "C74 1.10", "C74": "H80 1.09, H73 1.10, H79 1.11, C75 1.52"}, "bader_charges_e": {"As4": -1.93, "Al8": 2.01, "H73": -0.02, "C74": 0.0}, "gap_eV": {"r²SCAN+rVV10": 1.89, "HSE06-D3(BJ)": 2.24}, "dipole_e_Å": 0.26}, {"state": "the surface after the step", "is": "a minimum", "bonded_neighbours_Å": {"As4": "Al7 2.41, Al8 2.41, Al16 2.46", "Al8": "As5 2.41, As4 2.41, As20 2.41"}, "bader_charges_e": {"As4": -1.92, "Al8": 1.97}, "gap_eV": {"r²SCAN+rVV10": 1.86, "HSE06-D3(BJ)": 2.21}, "band_edges_from_the_vacuum_eV": {"r²SCAN+rVV10": {"highest_filled": -5.8, "lowest_empty": -3.95}, "HSE06-D3(BJ)": {"highest_filled": -6.0, "lowest_empty": -3.8}}, "dipole_e_Å": 0.06}, {"state": "the leaving gas", "is": "a molecule of C₂H₆", "lengths_Å": {"C74–H73": 1.09}, "bonded_neighbours_Å": {"H73": "C74 1.09", "C74": "H80 1.09, H79 1.09, H73 1.09, C75 1.52"}, "bader_charges_e": {"H73": -0.02, "C74": 0.06}, "homo_lumo_gap_eV": {"r²SCAN+rVV10": 8.38, "HSE06-D3(BJ)": 8.78}}]}, "structures": {"about": "Positions in Å of the reacting groups and the atoms that hold them, with the vacuum along +z. The slab is periodic in its plane, so two bonded atoms may be printed a cell apart. The minima and saddles are r²SCAN+rVV10's.", "the path's start": "As4 1.96 4.10 15.37; As5 6.00 3.97 15.53; Al7 -0.14 5.19 14.83; Al8 4.28 5.69 15.41; Al16 1.98 2.73 13.29; As20 4.04 7.01 13.32; H73 2.57 5.20 14.44; C74 3.87 6.61 17.09; C75 3.99 5.74 18.34; H76 3.76 6.30 19.25; H77 3.30 4.89 18.30; H78 4.99 5.32 18.45; H79 4.55 7.47 17.16; H80 2.87 7.05 17.01", "the saddle": "As4 1.91 3.93 15.55; As5 6.02 3.94 15.52; Al7 -0.07 5.14 14.85; Al8 4.18 5.45 15.14; Al16 2.04 2.82 13.35; As20 3.99 7.00 13.28; H73 2.77 5.37 16.12; C74 3.72 6.46 16.89; C75 3.95 5.73 18.20; H76 3.93 6.42 19.05; H77 3.19 4.96 18.38; H78 4.92 5.23 18.21; H79 4.52 7.19 16.69; H80 2.81 7.07 16.91", "the path's end": "As4 2.00 4.01 15.50; As5 6.01 4.00 15.50; Al7 0.00 5.18 14.85; Al8 4.01 5.24 14.95; Al16 2.00 2.79 13.37; As20 4.01 7.02 13.30; H73 3.74 5.70 17.45; C74 4.16 6.71 17.43; C75 5.41 6.79 18.29; H76 5.82 7.81 18.28; H77 5.19 6.53 19.32; H78 6.19 6.11 17.94; H79 4.39 7.02 16.40; H80 3.37 7.39 17.75"}, "notes_on_the_results": {"doubts": ["The path's start lies 0.52 eV above the surface before the step. No path up to it was converged, so a higher saddle may lie there."]}, "run_times": ["relaxations with the learned potential PET-MAD and D3(BJ) (80 atoms): 55 s on 8 vCPUs (Intel Xeon).", "search for the step's paths with the learned potential PET-MAD and D3(BJ) (80 atoms): 1,556 s on 16 vCPUs (AMD EPYC).", "r²SCAN+rVV10 relaxation in our DFT code, with the learned potential PET-MAD choosing the steps, 3 runs (72 to 80 atoms): 39 to 99 s each on 16 vCPUs (AMD EPYC, Intel Xeon, Intel Xeon 6975P-C).", "r²SCAN+rVV10 single point in our DFT code, with a search for lower electronic states, 7 runs (72 to 80 atoms): 94 to 331 s each on 16 vCPUs (AMD EPYC, Intel Xeon).", "r²SCAN+rVV10 search for saddles and their ends in our DFT code, with the learned potential PET-MAD choosing the steps (80 atoms): 813 s on 16 vCPUs (Intel Xeon).", "r²SCAN+rVV10 relaxation of a molecule in our DFT code, with the learned potential PET-MAD choosing the steps (8 atoms): 17 s on 8 vCPUs (AMD EPYC).", "r²SCAN+rVV10 single point of a molecule in our DFT code, with a search for lower electronic states (8 atoms): 18 s on 8 vCPUs (AMD EPYC).", "rev-vdW-DF2 single point of a molecule in our DFT code, with a search for lower electronic states (8 atoms): 13 s on 8 vCPUs (AMD EPYC).", "RPBE single point of a molecule in our DFT code, with a search for lower electronic states (8 atoms): 8 s on 8 vCPUs (AMD EPYC).", "HSE06-D3(BJ) single point of a molecule in our DFT code, with a search for lower electronic states (8 atoms): 14 s on 8 vCPUs (AMD EPYC).", "ωB97M-V single point of a molecule in our DFT code, with a search for lower electronic states (8 atoms): 37 s on 8 vCPUs (AMD EPYC).", "rev-vdW-DF2 single point in our DFT code, with a search for lower electronic states (80 atoms): 87 s on 16 vCPUs (AMD EPYC).", "RPBE single point in our DFT code, with a search for lower electronic states (80 atoms): 59 s on 16 vCPUs (AMD EPYC).", "HSE06-D3(BJ) single point in our DFT code, with a search for lower electronic states (80 atoms): 22 s on one H100.", "ωB97M-V single point in our DFT code, with a search for lower electronic states (80 atoms): 54 s on one H100.", "rev-vdW-DF2 single points on 3 structures in our DFT code, with a search for lower electronic states (80 atoms): 1,021 s on 16 vCPUs (Intel Xeon).", "RPBE single points on 3 structures in our DFT code, with a search for lower electronic states (80 atoms): 544 s on 16 vCPUs (Intel Xeon).", "HSE06-D3(BJ) single points on 3 structures in our DFT code, with a search for lower electronic states (80 atoms): 60 s on one H100.", "ωB97M-V single points on 3 structures in our DFT code, with a search for lower electronic states (80 atoms): 154 s on one H100.", "r²SCAN+rVV10 force constants by finite differences in our DFT code, 4 runs (72 to 80 atoms): 370 to 2,004 s each on 16 vCPUs (AMD EPYC, Intel Xeon).", "r²SCAN+rVV10 force constants by finite differences in our DFT code (8 atoms): 105 s on 8 vCPUs (AMD EPYC)."]}